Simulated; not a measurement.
{"formula": "W3Ga", "space_group": "Pm-3n", "property": "orbital make-up of the electronic states", "method": {"name": "r²SCAN, with Löwdin's projections of the states", "program": "our DFT code", "known_error": "In our tests on 61 crystals, our DFT code and VASP agreed within 0.05 eV on a centre and 1 point on a share nine times in ten, but another choice of orbitals often changes a share by 10 to 60% of itself, and typically moves a centre by 0.1 eV, or by 0.3 for an early metal's d and 0.7 for a metal's p."}, "notes": ["Our DFT code projects the states on free atoms' orbitals, made orthogonal by Löwdin's method, and our own script averages over energy, so counts and shares are approximate.", "A shell's centre is the mean energy of the middle 80% of its filled states, over all its element's atoms, and its marks are the means around their 10% and 90% points. Its count includes its share of the bonds, so a formally empty shell has one too.", "Energies are from the Fermi level, and states are counted down to −17 eV. A shell may have gaps between its marks, so its centre is a mean and needn't be a level. Weight in a distant band can pull a mark far out, and the centre too.", "Densities of states are of both spins, and are converged to about 5%, except beside narrow peaks and in dips. Those at the Fermi level are averaged over about 0.1 eV, so beside a steep edge they take in its tail.", "The rest of the states lies in shells that aren't named, such as most elements' outer s, or in no orbital, as between the atoms. Most metals' empty p shells aren't projected on, so their neighbours' counts and shares take in part of that weight.", "These states are calculated without spin–orbit coupling, which would split W 5d."], "structure": {"cell": {"a": 4.966}, "sites": [["W", "6c", 0.25, 0, 0.5], ["Ga", "2a", 0, 0, 0]], "relaxed_in": "r²SCAN", "starting_structure": "a calculated one from the Alexandria database"}, "values": {"filled_shells": {"W 5d": {"electrons_per_atom": 5.0, "centre_eV": -3.1, "lower_mark_eV": -5.8, "upper_mark_eV": -1.1}, "Ga 4s": {"electrons_per_atom": 1.1, "centre_eV": -8.33, "lower_mark_eV": -9.9, "upper_mark_eV": -4.2}, "Ga 4p": {"electrons_per_atom": 2.5, "centre_eV": -4.18, "lower_mark_eV": -6.9, "upper_mark_eV": -1.5}}, "states_at_the_fermi_level_per_eV_per_atom": 0.36, "mean_states_per_eV_per_atom_in_ranges_from_the_fermi_level": {"−1.5 to 0 eV": 0.58, "−0.3 to 0 eV": 0.35, "0 to 0.3 eV": 0.4, "0 to 1.5 eV": 0.46}, "shares_at_the_fermi_level_percent": {"W 5d": 89, "Ga 4p": 6, "Ga 4s": 1, "the rest": 5}, "states_at_the_fermi_level_per_eV_per_atom_of_its_element": {"W 5d": 0.43, "Ga 4s": 0.012, "Ga 4p": 0.083}}, "ground_state": {"method": "r²SCAN", "program": "our DFT code", "energy_above_hull_meV_per_atom": 71, "magnetic_order": "none"}, "notes_on_the_results": {"notes": ["Within 1.5 eV of the Fermi level the density of states, per eV and atom and averaged over about 0.1 eV, is highest (1.66) at −1.35 eV. It stays above half of that from −2.08 to −1.12 eV, which reaches beyond those 1.5 eV. Within 1.5 eV of the Fermi level it is lowest (0.21) at −0.70 eV."]}, "run_times": {"this_property": ["Our DFT code, r²SCAN single point with density of states (8 atoms, 7×7×7 k-mesh, 13×13×13 k-mesh for the density of states): 18 s on 4 vCPUs (AMD EPYC)."]}}